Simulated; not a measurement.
{"material": "amorphous SiO₂/largely crystalline HfO₂ with an oxide layer of 50% Gd and 50% Yb", "family": "dipole layers between amorphous silica and largely crystalline hafnia", "design": {"dopant": "Gd", "codopant": "Yb", "share": 50}, "added_cations_1e14_per_cm2": {"Gd": 3.63, "Yb": 3.63}, "method": "Learned potentials made this structure. NEP89 quenched the two films, and PET-MAD relaxed them, and then, with every mass set to 25 u, melted the middle of the stack at 5000 K, held it at 3200 K for 4.5 ps, cooled it to 1400 K in 9 ps and then to 100 K, and relaxed it. r²SCAN in VASP at 420 eV (PAW, Γ point, dipole correction) then relaxed it for up to 12 steps, towards 0.12 eV/Å. Atoms tagged 0 stayed where the potentials put them, and those tagged 2 moved as one body. A threshold shift is the vacuum step of a blank, which is the same stack with a layer of HfO₂, less this stack's. The learned potential is poor for open 4f shells, so it melted Y in place of Gd, and only the DFT relaxation tells the two apart. There Gd is trivalent, with its 4f electrons held in the core, so their levels are left out of the gap. The learned potential is poor for open 4f shells, so it melted Lu in place of Yb, and only the DFT relaxation tells the two apart. There Yb is trivalent, with its 4f electrons held in the core, so their levels are left out of the gap. Our DFT code has no PAW file of Eu, Gd or Yb with 4f in the core, so VASP calculated these cells. The undoped ones are our DFT code's.", "check_against_measurements": "This method missed its check: for six elements, differences between mean shifts were 0.32 V off, where 0.25 was allowed and predicting no change gives 0.44. That supports a large change's direction, and not its size. The other quantities are unchecked. Measured with Gd alone, in other stacks: about −0.35 V from a cap of unknown dose, though +0.11 V without the gate's silicon overlayer (Caraveo-Frescas et al., Applied Physics Letters, 2012). No measured shift was compared for Yb.", "limits": "There is no silicon channel, gate metal or fixed charge, and the layer was put at the interface by hand. The potentials have no explicit long-range electrostatics. PET-MAD's energies favour large dipoles more than r²SCAN's do, so it probably exaggerates differences between layers. The slab's free faces can set its gap. The melt's height is fixed by an assumed volume for each oxide, which the added thickness mostly repeats.", "note": "This is one small glass. Its step scatters from glass to glass by 0.6 to 1.2 V, depending on the layer, so only the mean of many is a prediction. A state's shares are of its weight inside VASP's PAW spheres, and another division would give other shares.", "zero_of_the_shifts": "The blank only adds HfO₂ to HfO₂, which should shift nothing, yet its vacuum step lies 0.26 ± 0.05 V from that of the stack with no layer, for an unknown cause. So the zero of these shifts is unsure by about that much, and those from the blank were mostly more negative than the measured ones.", "threshold_shift_of_all_cells_V": {"mean": -0.424, "standard_error": 0.083, "cells": 128, "mean_from_the_stack_with_no_layer": -0.159}, "r2SCAN": {"vacuum_step_hafnia_less_silica_eV": -2.074, "slab_gap_eV": 4.252, "highest_filled_state_shares": {"Si": 0.0, "O": 0.92, "Hf": 0.03, "Gd": 0.04, "Yb": 0.01}, "lowest_empty_state_shares": {"Si": 0.0, "O": 0.14, "Hf": 0.85, "Gd": 0.01, "Yb": 0.0}, "threshold_shift_V": -0.328, "largest_force_left_eV_per_angstrom": 0.072, "dopants": {"Gd": {"effective_coordination_number": 5.43, "oxygen_bond_angstrom": 2.293, "share_of_its_oxygens_on_Si": 0.57, "share_of_its_oxygens_on_Hf": 0.65}, "Yb": {"effective_coordination_number": 4.97, "oxygen_bond_angstrom": 2.187, "share_of_its_oxygens_on_Si": 0.53, "share_of_its_oxygens_on_Hf": 0.53}}, "Si_O_Si_bridges": 39, "oxygens_on_one_Si": 18, "O_O_bonds": 0}, "structure_from_the_learned_potentials": {"cell_angstrom": [10.5, 10.5, 29.0], "elements": "Si O O O O O Si Si Si O O Si O O O O Si O Si O O Si Si O O O Si O O Si O O Si Si O Si O Si O O Si Si Si O O O O O Si O O O O O O O O O Si O O O Si O Si O Si O O O Si O Hf Hf Hf O O O O O O O O O O O O Hf Hf Hf O O Hf Hf Hf O Hf Hf O Hf Hf O O O O O Hf O O O Hf Hf O Hf O O O Hf O Hf O O O O O O O O Hf O O O O O O Hf Hf Hf O Hf O O O O O Gd Yb O O O O O Gd O O O Gd Yb O O Gd O Yb Yb", "tags": "11100010111010010101100000010100011110001100100101010010101101101001010122221122211221111112112221212121112211112111221221111222221221212221112211111111111111111111", "positions_angstrom": [[9.319, 4.682, 11.1], [8.99, 5.331, 9.674], [4.736, 0.649, 10.001], [1.648, 9.165, 5.445], [3.771, 7.743, 5.067], [7.476, 1.032, 5.708], [1.063, 2.347, 16.436], [8.667, 5.42, 8.121], [6.595, 1.744, 15.979], [0.566, 1.302, 12.317], [4.534, 8.322, 14.464], [5.131, 8.196, 5.854], [0.396, 7.03, 13.566], [7.151, 5.95, 8.001], [3.136, 3.356, 7.01], [4.964, 1.852, 15.812], [9.757, 3.975, 6.099], [6.923, 0.188, 15.753], [4.71, 3.02, 6.982], [6.96, 8.105, 13.297], [1.951, 4.354, 9.161], [0.182, 9.459, 6.061], [2.316, 7.725, 5.763], [6.136, 0.165, 7.73], [9.752, 8.157, 5.724], [8.655, 4.036, 7.287], [6.038, 0.501, 6.17], [2.47, 3.006, 11.351], [9.465, 2.635, 5.293], [1.938, 4.46, 10.774], [4.958, 1.707, 6.044], [1.26, 6.576, 5.344], [10.224, 6.617, 5.909], [1.75, 2.326, 12.71], [4.695, 4.024, 14.116], [5.438, 8.516, 13.109], [1.873, 0.944, 16.161], [5.891, 5.716, 7.012], [1.317, 1.88, 8.312], [0.708, 3.971, 6.816], [5.771, 1.247, 8.947], [3.366, 7.209, 11.261], [0.189, 0.71, 8.471], [9.818, 6.382, 7.48], [8.552, 0.65, 11.75], [0.458, 9.828, 7.637], [9.933, 0.17, 5.345], [4.776, 7.478, 12.003], [9.016, 1.282, 6.061], [8.912, 3.106, 11.028], [6.062, 6.858, 5.838], [10.466, 0.295, 10.0], [9.345, 1.273, 7.682], [4.539, 5.926, 7.904], [3.538, 7.63, 9.721], [2.402, 7.455, 7.373], [4.03, 2.921, 17.976], [9.585, 5.311, 5.17], [10.116, 0.239, 11.583], [2.931, 5.632, 11.31], [4.741, 8.423, 7.425], [2.979, 1.416, 13.261], [1.043, 8.425, 13.02], [5.104, 2.772, 8.527], [7.798, 1.94, 11.094], [5.697, 9.625, 5.348], [1.774, 3.389, 7.881], [0.436, 4.784, 11.271], [5.662, 4.224, 6.412], [1.603, 9.305, 14.256], [3.788, 7.325, 8.18], [7.213, 1.564, 9.644], [4.388, 4.558, 23.493], [7.888, 9.81, 23.511], [6.138, 1.894, 22.396], [7.888, 0.778, 22.119], [9.672, 10.469, 16.878], [4.408, 7.066, 18.296], [6.14, 8.516, 23.881], [4.389, 3.305, 21.908], [7.892, 8.56, 21.926], [9.683, 7.299, 20.221], [7.923, 5.316, 14.838], [6.136, 5.705, 23.926], [6.135, 0.459, 23.932], [0.86, 2.25, 18.107], [5.993, 2.264, 20.28], [4.212, 7.439, 16.26], [4.386, 3.593, 19.804], [4.385, 8.382, 19.784], [7.86, 10.165, 18.6], [4.388, 0.778, 22.111], [7.874, 9.222, 16.657], [9.769, 6.174, 18.115], [4.388, 9.812, 23.508], [0.888, 0.779, 22.112], [0.888, 4.559, 23.499], [8.102, 8.668, 19.882], [4.39, 8.557, 21.925], [4.138, 3.927, 15.999], [7.886, 4.558, 23.497], [1.224, 10.172, 18.666], [2.638, 0.462, 23.929], [2.097, 3.557, 16.138], [9.779, 9.821, 20.225], [0.631, 7.665, 17.941], [2.64, 7.148, 22.406], [9.634, 3.266, 23.872], [8.008, 4.972, 17.835], [10.171, 5.333, 16.354], [6.356, 6.291, 18.109], [0.858, 8.519, 19.788], [9.641, 8.518, 23.882], [9.864, 0.648, 18.741], [6.23, 7.925, 16.648], [10.108, 2.676, 15.843], [7.889, 6.033, 22.113], [9.637, 1.896, 22.4], [3.088, 5.909, 15.636], [9.64, 7.149, 22.407], [2.64, 5.706, 23.926], [1.235, 3.527, 13.584], [8.169, 7.524, 18.178], [9.596, 2.138, 20.132], [2.659, 2.014, 20.231], [2.639, 3.266, 23.864], [0.883, 3.306, 21.915], [9.639, 0.461, 23.933], [2.638, 1.895, 22.395], [7.888, 3.306, 21.911], [2.585, 7.664, 20.302], [9.638, 5.706, 23.927], [0.89, 6.031, 22.112], [7.376, 2.453, 17.291], [0.888, 8.556, 21.925], [8.535, 3.917, 16.126], [0.888, 9.813, 23.507], [6.139, 7.148, 22.405], [6.137, 3.264, 23.866], [1.102, 3.479, 19.846], [7.306, 2.745, 14.858], [6.282, 7.636, 20.133], [4.389, 6.031, 22.108], [2.638, 8.518, 23.879], [2.636, 4.644, 19.857], [3.577, 10.41, 14.791], [8.666, 7.064, 13.852], [3.089, 9.053, 16.568], [6.522, 2.453, 11.987], [2.226, 8.124, 11.949], [9.231, 8.276, 15.559], [8.476, 5.383, 12.271], [7.678, 3.376, 19.579], [10.347, 9.259, 12.234], [5.445, 5.288, 16.655], [10.143, 4.724, 19.36], [1.228, 5.238, 14.796], [4.639, 1.393, 11.883], [4.367, 10.105, 19.049], [5.936, 4.871, 19.527], [6.651, 4.236, 13.387], [5.068, 10.106, 12.877], [0.814, 9.25, 16.333], [3.025, 0.975, 18.314]]}, "structure_after_r2SCAN": {"cell_angstrom": [10.5, 10.5, 29.0], "elements": "Si O O O O O Si Si Si O O Si O O O O Si O Si O O Si Si O O O Si O O Si O O Si Si O Si O Si O O Si Si Si O O O O O Si O O O O O O O O O Si O O O Si O Si O Si O O O Si O Hf Hf Hf O O O O O O O O O O O O Hf Hf Hf O O Hf Hf Hf O Hf Hf O Hf Hf O O O O O Hf O O O Hf Hf O Hf O O O Hf O Hf O O O O O O O O Hf O O O O O O Hf Hf Hf O Hf O O O O O Gd Yb O O O O O Gd O O O Gd Yb O O Gd O Yb Yb", "tags": "11100010111010010101100000010100011110001100100101010010101101101001010122221122211221111112112221212121112211112111221221111222221221212221112211111111111111111111", "positions_angstrom": [[9.286, 4.697, 11.134], [8.979, 5.29, 9.676], [4.764, 0.65, 10.034], [1.648, 9.165, 5.445], [3.771, 7.743, 5.067], [7.476, 1.032, 5.708], [1.06, 2.26, 16.575], [8.667, 5.42, 8.121], [6.621, 1.654, 16.116], [0.557, 1.264, 12.348], [4.508, 8.212, 14.57], [5.131, 8.196, 5.854], [0.372, 7.008, 13.636], [7.151, 5.95, 8.001], [3.136, 3.356, 7.01], [4.988, 1.769, 15.964], [9.757, 3.975, 6.099], [6.956, 0.096, 15.895], [4.71, 3.02, 6.982], [6.909, 7.995, 13.397], [1.937, 4.321, 9.189], [0.182, 9.459, 6.061], [2.316, 7.725, 5.763], [6.136, 0.165, 7.73], [9.752, 8.157, 5.724], [8.655, 4.036, 7.287], [6.038, 0.501, 6.17], [2.429, 2.984, 11.416], [9.465, 2.635, 5.293], [1.907, 4.426, 10.802], [4.958, 1.707, 6.044], [1.26, 6.576, 5.344], [10.224, 6.617, 5.909], [1.725, 2.294, 12.776], [4.724, 3.937, 14.269], [5.388, 8.416, 13.198], [1.842, 0.83, 16.328], [5.891, 5.716, 7.012], [1.317, 1.88, 8.312], [0.708, 3.971, 6.816], [5.776, 1.252, 8.955], [3.334, 7.175, 11.281], [0.189, 0.71, 8.471], [9.818, 6.382, 7.48], [8.558, 0.615, 11.733], [0.458, 9.828, 7.637], [9.933, 0.17, 5.345], [4.728, 7.42, 12.062], [9.016, 1.282, 6.061], [8.827, 3.13, 11.14], [6.062, 6.858, 5.838], [10.486, 0.291, 10.004], [9.345, 1.273, 7.682], [4.539, 5.926, 7.904], [3.521, 7.593, 9.737], [2.402, 7.455, 7.373], [4.016, 2.836, 18.122], [9.585, 5.311, 5.17], [10.123, 0.208, 11.584], [2.896, 5.601, 11.336], [4.741, 8.423, 7.425], [2.955, 1.388, 13.345], [1.02, 8.396, 13.064], [5.104, 2.772, 8.527], [7.773, 1.908, 11.128], [5.697, 9.625, 5.348], [1.774, 3.389, 7.881], [0.405, 4.751, 11.299], [5.662, 4.224, 6.412], [1.556, 9.262, 14.327], [3.788, 7.325, 8.18], [7.213, 1.6, 9.654], [4.374, 4.502, 23.634], [7.874, 9.754, 23.652], [6.124, 1.837, 22.538], [7.874, 0.722, 22.26], [9.667, 10.344, 17.056], [4.412, 6.993, 18.408], [6.125, 8.46, 24.022], [4.375, 3.248, 22.05], [7.878, 8.503, 22.067], [9.666, 7.216, 20.377], [8.031, 5.209, 14.912], [6.122, 5.649, 24.067], [6.12, 0.403, 24.074], [0.862, 2.189, 18.249], [5.968, 2.19, 20.435], [4.211, 7.356, 16.375], [4.37, 3.515, 19.943], [4.358, 8.26, 19.927], [7.84, 10.064, 18.75], [4.374, 0.721, 22.252], [7.879, 9.126, 16.81], [9.75, 6.089, 18.278], [4.373, 9.756, 23.649], [0.873, 0.722, 22.253], [0.874, 4.503, 23.64], [8.078, 8.575, 20.025], [4.376, 8.501, 22.066], [4.149, 3.835, 16.141], [7.872, 4.501, 23.638], [1.219, 10.111, 18.864], [2.624, 0.406, 24.07], [2.116, 3.434, 16.212], [9.749, 9.717, 20.359], [0.578, 7.608, 18.091], [2.625, 7.091, 22.547], [9.62, 3.21, 24.013], [8.009, 4.905, 17.961], [10.197, 5.228, 16.552], [6.345, 6.203, 18.223], [0.836, 8.44, 19.931], [9.627, 8.462, 24.023], [9.854, 0.549, 18.899], [6.226, 7.84, 16.779], [10.101, 2.591, 15.99], [7.874, 5.977, 22.254], [9.623, 1.84, 22.542], [3.108, 5.798, 15.804], [9.625, 7.093, 22.548], [2.626, 5.65, 24.067], [1.178, 3.474, 13.664], [8.154, 7.44, 18.324], [9.624, 2.037, 20.297], [2.654, 1.943, 20.38], [2.625, 3.21, 24.005], [0.869, 3.249, 22.056], [9.625, 0.405, 24.074], [2.624, 1.839, 22.536], [7.873, 3.25, 22.052], [2.558, 7.576, 20.449], [9.624, 5.65, 24.068], [0.875, 5.974, 22.254], [7.408, 2.365, 17.424], [0.874, 8.5, 22.066], [8.553, 3.846, 16.259], [0.874, 9.756, 23.648], [6.124, 7.092, 22.546], [6.123, 3.208, 24.007], [1.089, 3.398, 19.994], [7.326, 2.662, 14.996], [6.262, 7.557, 20.292], [4.375, 5.975, 22.249], [2.624, 8.462, 24.02], [2.623, 4.554, 19.99], [3.549, 10.35, 14.901], [8.654, 7.007, 13.923], [3.017, 8.907, 16.654], [6.493, 2.329, 12.068], [2.204, 8.09, 11.993], [9.219, 8.179, 15.687], [8.465, 5.447, 12.293], [7.68, 3.286, 19.7], [10.349, 9.228, 12.241], [5.484, 5.177, 16.776], [10.136, 4.639, 19.52], [1.217, 5.184, 14.912], [4.616, 1.29, 11.949], [4.298, 9.984, 19.216], [5.903, 4.794, 19.643], [6.673, 4.142, 13.47], [5.016, 10.007, 12.96], [0.781, 9.15, 16.427], [2.999, 0.89, 18.474]]}, "run_times": ["melt and quench of 2 cells with the learned potential PET-MAD, 64 runs (164 atoms): 2,868 to 4,470 s each on 4 vCPUs (AMD EPYC, Intel Xeon).", "r²SCAN relaxation in VASP, 128 runs (164 atoms): 917 to 5,126 s each on 16 vCPUs (AMD EPYC, Intel Xeon).", "HSE06 single point in VASP, 4 runs (164 atoms): 1,371 to 2,022 s each on 16 vCPUs (AMD EPYC, Intel Xeon)."]}